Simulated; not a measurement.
{"series": "Ions by the loss of Br from HfBr2X, in the gas", "what_changes": "the ligand X", "about": "These values are gathered from the members' own records, and the series may have further members that aren't given here. A pair of members is compared in the methods that have both. The methods disagree on it if two put it in opposite orders, each by more than any stated margin, and it's otherwise too close to tell if one is within that margin. Signs are counted likewise. A percentage is null where the mean size is within the margin. Agreement between methods doesn't show that they're right.", "quantities": [{"quantity": "the threshold at 0 K of dissociative attachment, with the electron on what is lost, in eV", "methods_and_checks": ["A threshold is the least energy that an electron has to bring for the parts at rest, with no barrier or resonance calculated, and a negative one means that the step gives out energy. Single points in PySCF, in a triple-zeta basis with diffuse functions (quadruple zeta for CCSD(T)), on ωB97X-D3(BJ) structures, with a shared spin–orbit shift and, unless the value is vertical, zero-point energy. A member may never have been made. Each ion has the lowest form that any start reached. Other isomers weren't searched for, and may lie lower. Thresholds of attachment aren't checked against measurements."], "members": [{"member": "e⁻ + HfCpBr2 → HfCpBr + Br⁻ (X = Cp)", "note": "The methods disagree on the spin of HfCpBr: the triplet is lower in r²SCAN-D4, by up to 0.04 eV. The relaxed HfCpBr is taken as the singlet in every method. In ωB97M-V, HfCpBr is a mixture of spins (⟨S²⟩ is 0.48, against 0.00 for a pure singlet), and no energy is corrected for that.", "ωB97M-V": 1.21, "PBE0-D3(BJ)": 1.35, "r²SCAN-D4": 1.4, "B2GP-PLYP-D3(BJ)": 1.45, "CCSD(T)": 1.3}, {"member": "e⁻ + HfClBr2 → HfClBr + Br⁻ (X = Cl)", "note": "In ωB97M-V, HfClBr is a mixture of spins (⟨S²⟩ is 0.17, against 0.00 for a pure singlet), and no energy is corrected for that.", "ωB97M-V": 1.04, "PBE0-D3(BJ)": 1.3, "r²SCAN-D4": 1.42, "B2GP-PLYP-D3(BJ)": 1.33, "CCSD(T)": 1.15}, {"member": "e⁻ + HfBr3 → HfBr2 + Br⁻ (X = Br)", "note": "In ωB97M-V, HfBr2 is a mixture of spins (⟨S²⟩ is 0.19, against 0.00 for a pure singlet), and no energy is corrected for that.", "ωB97M-V": 1.05, "PBE0-D3(BJ)": 1.3, "r²SCAN-D4": 1.41, "B2GP-PLYP-D3(BJ)": 1.32, "CCSD(T)": 1.16}], "agreement": {"margin": 0.05, "all methods": {"on_each_member's_sign": {"agree": 3, "disagree": 0}, "on_each_pair's_order": {"agree": 0, "disagree": 0, "too_close_to_tell": 3}}, "PBE0-D3(BJ) against ωB97M-V": {"on_each_member's_sign": {"agree": 3, "disagree": 0}, "on_each_pair's_order": {"agree": 0, "disagree": 0, "too_close_to_tell": 3}, "mean_difference": 0.217, "mean_absolute_difference_as_percent_of_the_mean_size": 19.7, "mean_absolute_difference_in_changes_between_members_as_percent_of_their_mean_size": 70.6}, "r²SCAN-D4 against ωB97M-V": {"on_each_member's_sign": {"agree": 3, "disagree": 0}, "on_each_pair's_order": {"agree": 0, "disagree": 0, "too_close_to_tell": 3}, "mean_difference": 0.31, "mean_absolute_difference_as_percent_of_the_mean_size": 28.2, "mean_absolute_difference_in_changes_between_members_as_percent_of_their_mean_size": 111.8}, "B2GP-PLYP-D3(BJ) against ωB97M-V": {"on_each_member's_sign": {"agree": 3, "disagree": 0}, "on_each_pair's_order": {"agree": 2, "disagree": 0, "too_close_to_tell": 1}, "mean_difference": 0.267, "mean_absolute_difference_as_percent_of_the_mean_size": 24.2, "mean_absolute_difference_in_changes_between_members_as_percent_of_their_mean_size": 29.4}, "CCSD(T) against ωB97M-V": {"on_each_member's_sign": {"agree": 3, "disagree": 0}, "on_each_pair's_order": {"agree": 2, "disagree": 0, "too_close_to_tell": 1}, "mean_difference": 0.103, "mean_absolute_difference_as_percent_of_the_mean_size": 9.4, "mean_absolute_difference_in_changes_between_members_as_percent_of_their_mean_size": 11.8}}}, {"quantity": "the threshold at 0 K of dissociative ionisation, in eV", "methods_and_checks": ["A threshold is the least energy that an electron has to bring for the parts at rest, with no barrier or resonance calculated, and a negative one means that the step gives out energy. Single points in PySCF, in a triple-zeta basis with diffuse functions (quadruple zeta for CCSD(T)), on ωB97X-D3(BJ) structures, with a shared spin–orbit shift and, unless the value is vertical, zero-point energy. A member may never have been made. Each ion has the lowest form that any start reached. Other isomers weren't searched for, and may lie lower. The check that follows covers only the members that are marked as within it. On 16 measured thresholds of dissociative ionisation (of halomethanes, three hydrides and three carbonyls), ωB97M-V is off by a mean of 0.25 eV (2.1%), which passes the limit of 3% that was set beforehand, as do its trends."], "members": [{"member": "e⁻ + HfCpBr2 → HfCpBr⁺ + Br + 2 e⁻ (X = Cp)", "ωB97M-V": 10.97, "PBE0-D3(BJ)": 11.0, "r²SCAN-D4": 11.13, "B2GP-PLYP-D3(BJ)": 11.1, "CCSD(T)": 11.08}, {"member": "e⁻ + HfClBr2 → HfClBr⁺ + Br + 2 e⁻ (X = Cl)", "ωB97M-V": 11.89, "PBE0-D3(BJ)": 11.91, "r²SCAN-D4": 12.03, "B2GP-PLYP-D3(BJ)": 11.95, "CCSD(T)": 11.97}, {"member": "e⁻ + HfBr3 → HfBr2⁺ + Br + 2 e⁻ (X = Br)", "ωB97M-V": 11.85, "PBE0-D3(BJ)": 11.85, "r²SCAN-D4": 11.98, "B2GP-PLYP-D3(BJ)": 11.88, "CCSD(T)": 11.92}], "agreement": {"margin": 0.05, "all methods": {"on_each_member's_sign": {"agree": 3, "disagree": 0}, "on_each_pair's_order": {"agree": 2, "disagree": 0, "too_close_to_tell": 1}}, "PBE0-D3(BJ) against ωB97M-V": {"on_each_member's_sign": {"agree": 3, "disagree": 0}, "on_each_pair's_order": {"agree": 2, "disagree": 0, "too_close_to_tell": 1}, "mean_difference": 0.0167, "mean_absolute_difference_as_percent_of_the_mean_size": 0.1, "mean_absolute_difference_in_changes_between_members_as_percent_of_their_mean_size": 3.3}, "r²SCAN-D4 against ωB97M-V": {"on_each_member's_sign": {"agree": 3, "disagree": 0}, "on_each_pair's_order": {"agree": 2, "disagree": 0, "too_close_to_tell": 1}, "mean_difference": 0.143, "mean_absolute_difference_as_percent_of_the_mean_size": 1.2, "mean_absolute_difference_in_changes_between_members_as_percent_of_their_mean_size": 3.3}, "B2GP-PLYP-D3(BJ) against ωB97M-V": {"on_each_member's_sign": {"agree": 3, "disagree": 0}, "on_each_pair's_order": {"agree": 2, "disagree": 0, "too_close_to_tell": 1}, "mean_difference": 0.0733, "mean_absolute_difference_as_percent_of_the_mean_size": 0.6, "mean_absolute_difference_in_changes_between_members_as_percent_of_their_mean_size": 10.9}, "CCSD(T) against ωB97M-V": {"on_each_member's_sign": {"agree": 3, "disagree": 0}, "on_each_pair's_order": {"agree": 2, "disagree": 0, "too_close_to_tell": 1}, "mean_difference": 0.0867, "mean_absolute_difference_as_percent_of_the_mean_size": 0.7, "mean_absolute_difference_in_changes_between_members_as_percent_of_their_mean_size": 4.3}}}, {"quantity": "the threshold at 0 K of dissociative attachment, with the electron on what remains, in eV", "methods_and_checks": ["A threshold is the least energy that an electron has to bring for the parts at rest, with no barrier or resonance calculated, and a negative one means that the step gives out energy. Single points in PySCF, in a triple-zeta basis with diffuse functions (quadruple zeta for CCSD(T)), on ωB97X-D3(BJ) structures, with a shared spin–orbit shift and, unless the value is vertical, zero-point energy. A member may never have been made. Each ion has the lowest form that any start reached. Other isomers weren't searched for, and may lie lower. Thresholds of attachment aren't checked against measurements."], "members": [{"member": "e⁻ + HfCpBr2 → HfCpBr⁻ + Br (X = Cp)", "ωB97M-V": 3.78, "PBE0-D3(BJ)": 3.94, "r²SCAN-D4": 4.0, "B2GP-PLYP-D3(BJ)": 3.92, "CCSD(T)": 3.72}, {"member": "e⁻ + HfClBr2 → HfClBr⁻ + Br (X = Cl)", "ωB97M-V": 2.97, "PBE0-D3(BJ)": 3.25, "r²SCAN-D4": 3.47, "B2GP-PLYP-D3(BJ)": 3.17, "CCSD(T)": 3.02}, {"member": "e⁻ + HfBr3 → HfBr2⁻ + Br (X = Br)", "ωB97M-V": 2.93, "PBE0-D3(BJ)": 3.21, "r²SCAN-D4": 3.44, "B2GP-PLYP-D3(BJ)": 3.13, "CCSD(T)": 2.97}], "agreement": {"margin": 0.05, "all methods": {"on_each_member's_sign": {"agree": 3, "disagree": 0}, "on_each_pair's_order": {"agree": 2, "disagree": 0, "too_close_to_tell": 1}}, "PBE0-D3(BJ) against ωB97M-V": {"on_each_member's_sign": {"agree": 3, "disagree": 0}, "on_each_pair's_order": {"agree": 2, "disagree": 0, "too_close_to_tell": 1}, "mean_difference": 0.24, "mean_absolute_difference_as_percent_of_the_mean_size": 7.4, "mean_absolute_difference_in_changes_between_members_as_percent_of_their_mean_size": 14.1}, "r²SCAN-D4 against ωB97M-V": {"on_each_member's_sign": {"agree": 3, "disagree": 0}, "on_each_pair's_order": {"agree": 2, "disagree": 0, "too_close_to_tell": 1}, "mean_difference": 0.41, "mean_absolute_difference_as_percent_of_the_mean_size": 12.7, "mean_absolute_difference_in_changes_between_members_as_percent_of_their_mean_size": 34.1}, "B2GP-PLYP-D3(BJ) against ωB97M-V": {"on_each_member's_sign": {"agree": 3, "disagree": 0}, "on_each_pair's_order": {"agree": 2, "disagree": 0, "too_close_to_tell": 1}, "mean_difference": 0.18, "mean_absolute_difference_as_percent_of_the_mean_size": 5.6, "mean_absolute_difference_in_changes_between_members_as_percent_of_their_mean_size": 7.1}, "CCSD(T) against ωB97M-V": {"on_each_member's_sign": {"agree": 3, "disagree": 0}, "on_each_pair's_order": {"agree": 2, "disagree": 0, "too_close_to_tell": 1}, "mean_difference": 0.01, "mean_absolute_difference_as_percent_of_the_mean_size": 1.5, "mean_absolute_difference_in_changes_between_members_as_percent_of_their_mean_size": 12.9}}}]}